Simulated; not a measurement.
{"formula": "CsSbS2", "space_group": "P2_1/c", "property": "electronic permittivity and Born charges", "method": {"name": "HSE06 perturbation theory, with the ions held, on the structure from r²SCAN+rVV10", "program": "dft", "known_error": "In our tests of HSE06 on 19 crystals without moments, the electronic permittivity was typically 2% from the measured one, and at worst 35% too low."}, "notes": ["Those differ slightly, which adds to the error of any difference between the runs, and can by itself fail a check.", "The indices and the reflectance, at normal incidence, hold well below the gap and above the vibrations, and the polarisability is by Clausius and Mossotti's relation. A single permittivity is a mean over directions, and the single index and the reflectance follow from the mean electronic permittivity. The principal indices are listed lowest first, and the birefringence is their spread.", "Tensors have x along a and y in the plane of a and b, and a Born tensor is that of the atom at its site's listed position, with a row for each direction of the field. An element's sites are numbered in the structure's order.", "The structure's stability wasn't tested in HSE06.", "The values leave out spin–orbit coupling.", "The remaining notes are on the crystal's structure and ground state.", "The gap in r²SCAN+rVV10 is typically 20 to 30% too narrow, by our tests."], "caution": "Some of these results are doubtful; see the notes after them.", "values": {"electronic_permittivity": 5.08, "refractive_index": 2.25, "principal_refractive_indices": [2.01, 2.305, 2.426], "birefringence": 0.416, "reflectance_below_the_gap": 0.148, "electronic_polarisability_Å3_per_formula_unit": 17.7, "electronic_permittivity_tensor": [[4.05, 0, 0.15], [0, 5.32, 0], [0.15, 0, 5.87]], "born_charges_e": [{"site": "Cs", "mean": 1.43, "tensor": [[1.5, -0.26, 0.03], [-0.07, 1.41, -0.02], [0.09, -0.07, 1.38]]}, {"site": "Sb", "mean": 2.95, "tensor": [[1.34, -0.57, 0.3], [-1.44, 3.52, -1.19], [0.3, -0.95, 3.98]]}, {"site": "S1", "mean": -2.24, "tensor": [[-1.62, 0.12, 0.1], [0.15, -1.75, -1.45], [0.19, -1.21, -3.36]]}, {"site": "S2", "mean": -2.13, "tensor": [[-1.22, -0.18, -0.43], [-0.05, -3.18, -0.31], [-0.58, -0.2, -2.0]]}]}, "structure": {"cell": {"a": 7.539, "b": 9.802, "c": 7.121, "beta": 102.32}, "sites": [["Cs", "4e", 0.1564, 0.0688, 0.2896], ["Sb", "4e", 0.4059, 0.6675, 0.3617], ["S", "4e", 0.1849, 0.7452, 0.547], ["S", "4e", 0.3174, 0.0655, 0.8019]], "relaxed_in": "r²SCAN+rVV10", "starting_structure": "a measured one from the Crystallography Open Database"}, "ground_state": {"method": "r²SCAN+rVV10", "program": "dft", "energy_above_hull_meV_per_atom": 0, "magnetic_order": "none"}, "notes_on_the_results": {"notes": ["The field's k-mesh was a little too coarse. So HSE06's response is corrected by two thirds of the change that r²SCAN shows from that mesh to a converged one, since HSE06's electronic permittivity changed by about that share in our tests. Uncorrected, the mean electronic permittivity is 5.07."]}, "run_times": {"this_property": ["HSE06 single point (16 atoms, 8 k-points): 20 s on 16 vCPUs (AMD EPYC).", "HSE06 DFPT permittivity and Born charges with their ground state, 2 runs (16 atoms): 12 min (8 k-points) and 2.1 h (45 k-points) on 32 vCPUs (AMD EPYC).", "r²SCAN DFPT permittivity and Born charges with their ground state, 2 runs (16 atoms): 64 s (8 k-points) and 2.2 min (45 k-points) on 16 vCPUs (AMD EPYC).", "r²SCAN DFPT permittivity and Born charges with their ground state (16 atoms, 36 k-points, further k-points of its own for the field's response): 23 s on 16 vCPUs (Intel Xeon).", "Together these used 74 vCPU-hours."]}}